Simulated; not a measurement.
{"formula": "Sr3TiNb4O15", "space_group": "Pc", "property": "orbital make-up of the electronic states", "method": {"name": "r²SCAN, with Löwdin's projections of the states", "program": "our DFT code", "known_error": "In our tests on 61 crystals, our DFT code and VASP agreed within 0.05 eV on a centre and 1 point on a share nine times in ten, but another choice of orbitals often changes a share by 10 to 60% of itself, and typically moves a centre by 0.1 eV, or by 0.3 for an early metal's d and 0.7 for a metal's p."}, "notes": ["Our DFT code projects the states on free atoms' orbitals, made orthogonal by Löwdin's method, and our own script averages over energy, so counts and shares are approximate.", "A shell's centre is the mean energy of the middle 80% of its filled states, over all its element's atoms, and its marks are the means around their 10% and 90% points. Its count includes its share of the bonds, so a formally empty shell has one too.", "What a shell has below the lowest energy that is counted, as in the 2s bands of N, O and F, is left out, so its count can be short.", "Energies are from the valence-band top, and states are counted down to −12 eV. A shell may have gaps between its marks, so its centre is a mean and needn't be a level. Weight in a distant band can pull a mark far out, and the centre too.", "The shares of the highest filled and the lowest empty state are means over any states that are degenerate with them. Those within 0.3 eV can differ, since a flatter band nearby can outweigh that state.", "The rest of the states lies in shells that aren't named, such as most elements' outer s, or in no orbital, as between the atoms. Most metals' empty p shells aren't projected on, so their neighbours' counts and shares take in part of that weight.", "The empty d shell of Sr is projected on for the shares, and not for the counts.", "The d shell of Sr is wide enough to take in part of the neighbours' states, so its weight in the filled states can be too high.", "The remaining notes are on the crystal's structure and ground state.", "The gap in r²SCAN is typically 20 to 30% too narrow, by our tests."], "structure": {"cell": {"a": 3.905, "b": 12.537, "c": 12.615, "beta": 90.23}, "sites": [["Sr", "2a", 0, 0.0315, 0], ["Sr", "2a", 0.0019, 0.3797, 0.6552], ["Sr", "2a", 0.9956, 0.2488, 0.369], ["Ti", "2a", 0.5103, 0.1769, 0.5719], ["Nb", "2a", 0.4892, 0.3318, 0.15], ["Nb", "2a", 0.4926, 0.0407, 0.276], ["Nb", "2a", 0.4937, 0.465, 0.4369], ["Nb", "2a", 0.5223, 0.2418, 0.8649], ["O", "2a", 0.4902, 0.1115, 0.4403], ["O", "2a", 0.4875, 0.4041, 0.8676], ["O", "2a", 0.4918, 0.0205, 0.6411], ["O", "2a", 0.4906, 0.2472, 0.0307], ["O", "2a", 0.4913, 0.3172, 0.5192], ["O", "2a", 0.4919, 0.1857, 0.2399], ["O", "2a", 0.4924, 0.3826, 0.3141], ["O", "2a", 0.4926, 0.4745, 0.0974], ["O", "2a", 0.4927, 0.0875, 0.8772], ["O", "2a", 0.4934, 0.2534, 0.7164], ["O", "2a", 0.9895, 0.1735, 0.5767], ["O", "2a", 0.9919, 0.0431, 0.3016], ["O", "2a", 0.9918, 0.3296, 0.176], ["O", "2a", 0.9921, 0.4504, 0.4597], ["O", "2a", 0.9971, 0.2425, 0.876]], "relaxed_in": "r²SCAN", "starting_structure": "a calculated one from the Alexandria database"}, "values": {"filled_shells": {"Ti 3d": {"electrons_per_atom": 2.0, "centre_eV": -2.98, "lower_mark_eV": -4.3, "upper_mark_eV": -1.4}, "Nb 4d": {"electrons_per_atom": 2.5, "centre_eV": -3.93, "lower_mark_eV": -5.2, "upper_mark_eV": -2.2}, "O 2p": {"electrons_per_atom": 4.9, "centre_eV": -2.4, "lower_mark_eV": -4.6, "upper_mark_eV": -0.7}}, "shares_within_0.3_eV_of_the_valence_band_top_percent": {"O 2p": 97, "Sr 4d": 1, "the rest": 1}, "shares_within_0.3_eV_of_the_conduction_band_bottom_percent": {"Nb 4d": 81, "O 2p": 11, "Ti 3d": 5, "Sr 4d": 1, "the rest": 1}, "shares_of_the_highest_filled_state_percent": {"O 2p": 97, "Sr 4d": 1, "Ti 3d": 1, "the rest": 1}, "shares_of_the_lowest_empty_state_percent": {"Nb 4d": 84, "O 2p": 9, "Ti 3d": 6, "the rest": 1}}, "ground_state": {"method": "r²SCAN", "program": "our DFT code", "energy_above_hull_meV_per_atom": 39, "magnetic_order": "none"}, "run_times": {"this_property": ["Our DFT code, r²SCAN single point with density of states, 2 runs (46 atoms, 63 k-points, 350-point k-mesh for the density of states): 4.0 to 13 min each on 16 vCPUs.", "Of these, the runs added for the analysis of the shells (methods run: r²SCAN) used 3.6 vCPU-hours.", "Of these, the runs added for the analysis of the band edges (methods run: r²SCAN) used 64 vCPU-minutes.", "A calculation may also rest on runs that weren't added for it."]}}